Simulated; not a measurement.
{"formula": "Ag2MgGeS4", "space_group": "I-4", "property": "point defect", "of": {"defect": "Sb on Ge's site"}, "method": {"name": "r²SCAN supercell at one k-point, searched from several starting structures in PBEsol, corrected for its size, and set against HSE06's band edges", "program": "VASP 6.6.1, with our DFT code for the band edges and the permittivity, and pydefect 0.10.1 for the correction", "known_error": "Twenty donors' levels were 0.15 eV from measured ones on average, but the seven deeper than 0.1 eV were 0.4 off and the worst 1.4; formation energies were 0.5 eV off for Schottky and Frenkel pairs, nearly all in halides, and a like calculation of neutral oxygen vacancies was 0.8 eV off."}, "notes": ["Charges from +1 to −1 were calculated, in a supercell of 48 atoms whose images lie 10.6 Å apart. There, at one mean-value k-point, away from Γ, VASP relaxed ten defect structures with PBEsol, and then, with r²SCAN, the best at each charge that the defect held. A relaxation stops, often at its first step in the second functional, once it is predicted to gain under 4 meV more in the first or 8 meV in the second, and that gain is counted. One that runs out of steps may have up to 50 meV left. The size correction (after Kumagai and Oba) uses a static permittivity of 7.9 to 8.3 by axis.", "The remaining notes are on the crystal's structure and ground state.", "r²SCAN puts Cu's and Ag's filled d levels too high, so such a compound's gap is typically 0.6 to 1.1 eV too narrow, and can close."], "caution": "Some of these results are doubtful; see the notes after them.", "values": {"host_band_gap_eV": 2.43, "stable_charges": [1, 0, -1], "transition_levels": [{"charges": "+1/0", "above_valence_band_eV": 1.35, "below_conduction_band_eV": 1.08}, {"charges": "0/-1", "above_valence_band_eV": 1.79, "below_conduction_band_eV": 0.64}], "formation_energy_with_fermi_level_at_valence_band_top_eV": {"+1": -0.24, "0": 1.11, "-1": 2.9}, "formation_energy_with_fermi_level_in_mid_gap_eV": 0.98, "growth_for_these_energies": {"favours_the_defect": "most", "chemical_potentials_from_elements_at_0_K_eV": {"Sb": -0.79, "Ge": -1.27}, "in_equilibrium_with": ["elemental S", "solid Ag₁₀Ge₃S₁₁ (structure by analogy)", "solid Ag₈GeS₆ from the Materials Project", "solid AgSbS₂ from the Materials Project"]}, "unpaired_electrons": {"+1": 0, "0": 1, "-1": 0}, "capture_of_a_carrier": {"charge_before": 0, "captures": "hole", "zero_phonon_line_eV": 1.35, "relaxation_energy_eV": 0.38, "mean_phonon_energy_meV": 34, "huang_rhys_factor": 11.2, "classical_barrier_to_nonradiative_capture_eV": 0.61, "emission_peak_if_radiative_eV": 0.97, "emission_width_at_300_K_eV": 0.35}}, "structure": {"cell": {"a": 5.754, "c": 10.812}, "sites": [["Ag", "2a", 0, 0, 0], ["Ag", "2c", 0, 0.5, 0.25], ["Mg", "2b", 0, 0, 0.5], ["Ge", "2d", 0, 0.5, 0.75], ["S", "8g", 0.217, 0.2689, 0.6314]], "relaxed_in": "r²SCAN", "starting_structure": "a calculated one, made by putting other elements into a structure from the Materials Project or the Crystallography Open Database and relaxing it with the learned potential PET-OMat"}, "ground_state": {"method": "r²SCAN", "program": "our DFT code", "energy_above_hull_meV_per_atom": 3, "magnetic_order": "none"}, "notes_on_the_results": {"notes": ["Aligned by the mean electrostatic potential, HSE06's valence-band top lies 0.50 eV below r²SCAN's, and its conduction-band bottom 0.19 eV above r²SCAN's, whose gap is 1.73 eV with the supercell's settings. Unless it is said below, a deep level stays put while those edges move, so its depth changes by that edge's shift.", "At a charge of +1, it has 4 S at 2.38 Å, where Ge had 4 S at 2.23 Å. At a charge of 0, with one unpaired electron and 85% of the atoms' spin on four S and one Sb, it has 4 S at 2.48 Å, where Ge had 4 S at 2.23 Å. At a charge of −1, it has 4 S at 2.54 to 2.66 Å, where Ge had 4 S at 2.23 Å, and lies 0.5 Å off the site.", "These energies put the crystal 3 meV per atom above its competing phases of other formulas, which is within the functional's error, so it is taken as level with them, which narrows the chemical potentials' range or fixes them.", "At a charge of 0 the defect can capture a hole from the valence-band top, which frees 1.35 eV. The atoms then move, by 2.2 amu^½ Å in mass-weighted distance, and give 0.38 eV to phonons, so the emission peaks at 0.97 eV. Of that relaxation, 0.08 eV is the correction for the cell's size, mostly for the ions' polarisation beyond it. The motion and its forces are only those within the cell. By the forces that set off that motion, the phonons' mean energy is 34 meV, and so the Huang–Rhys factor is 11. That makes the band 0.27 eV wide at half its height in the cold, and 0.35 eV at 300 K. The two states' parabolas cross 0.61 eV up, which is the classical barrier to capture without light. Any error in HSE06's gap passes into these energies. Stiff modes rule the phonons' mean energy, so the Huang–Rhys factor is a lower bound. In our tests in GaN, this method's emission peaks were 0.15 to 0.9 eV too low.", "With the Fermi level less than 0.24 eV above the valence-band top its energy is below zero, so it would form until it had pushed the Fermi level back.", "Only the nearest neighbours are listed, so longer bonds may be left out. HSE06 often makes so wide a gap too narrow, by a few tenths of an eV or, in the widest, by over 2 eV, so levels may lie further from one edge or both than is given, and one just inside the true gap may be missed. The edges' error also passes into the formation energies of charged states, and of those with a shallow or localised carrier."]}, "run_times": {"this_property": ["Our DFT code, r²SCAN single point (8 atoms, 4×4×4 k-mesh): 7 s on 4 vCPUs (AMD EPYC).", "Our DFT code, HSE06 single point with band energies (8 atoms, 4×4×4 k-mesh, bands at 1 k-point): 36 s on 16 vCPUs (AMD EPYC).", "Our DFT code, r²SCAN single point with band energies (8 atoms, 5×5×5 k-mesh, bands at 4 k-points): 7 s on 4 vCPUs (AMD EPYC).", "Our DFT code, r²SCAN DFPT Γ-point phonons, permittivity and Born charges with their ground state (8 atoms, 75 k-points, further k-points of its own for the field's response): 33 s on 16 vCPUs (AMD EPYC).", "pydefect, finite-size charge corrections, 11 runs: 2 s each on 4 vCPUs (Intel Xeon), summing to 22 s.", "Its runs, timed or not, include those on the perfect crystal, and any on an element, but not those behind its hull of competing phases."]}}